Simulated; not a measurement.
{"formula": "Ba3GaS4Cl", "space_group": "Pnma", "property": "effective masses", "method": {"name": "r²SCAN+rVV10 without spin–orbit coupling or phonons, as the bare bands' conductivity masses, averaged over each edge's carriers at 300 K", "program": "The DFT code and BoltzTraP2 26.3.1", "known_error": "In our tests against HSE06 with spin–orbit coupling, r²SCAN's mean masses were 8% off for the electrons of 12 semiconductors and 13% off for the holes of nine, which were mostly too light."}, "notes": ["A carrier's mass is the harmonic mean over directions.", "The distance to the next band is the least at one k-point, among the states within 0.1 eV of the edge.", "The remaining notes are on the crystal's structure and ground state.", "The gap in r²SCAN+rVV10 is typically 20 to 30% too narrow, by our tests."], "structure": {"cell": {"a": 12.261, "b": 9.573, "c": 8.411}, "sites": [["Ba", "4c", 0.0186, 0.25, 0.0865], ["Ba", "8d", 0.1676, 0.0195, 0.5833], ["Ga", "4c", 0.3934, 0.25, 0.8104], ["S", "4c", 0.2119, 0.25, 0.8621], ["S", "4c", 0.4932, 0.25, 0.0366], ["S", "8d", 0.0736, 0.5478, 0.1873], ["Cl", "4c", 0.2685, 0.25, 0.3316]], "relaxed_in": "r²SCAN+rVV10", "starting_structure": "a measured one from the Crystallography Open Database"}, "values": {"electron_mass_mₑ": 0.75, "electron_masses_by_direction_mₑ": {"along b": 0.7, "along c": 0.76, "along a": 0.78}, "electron_density_of_states_mass_mₑ": 0.68, "effective_density_of_conduction_states_at_300_K_per_cm3": 1.4e+19, "conduction_bottom_at": "Γ", "distance_to_the_next_conduction_band_eV": 0.12, "hole_mass_mₑ": 1.8, "hole_masses_by_direction_mₑ": {"along c": 1.3, "along b": 1.6, "along a": 4.1}, "hole_density_of_states_mass_mₑ": 2.1, "effective_density_of_valence_states_at_300_K_per_cm3": 7.6e+19, "valence_top_at": "Γ", "distance_to_the_next_valence_band_eV": 0.0}, "ground_state": {"method": "r²SCAN+rVV10", "program": "dft", "energy_above_hull_meV_per_atom": 0, "magnetic_order": "none"}, "run_times": {"this_property": ["r²SCAN+rVV10 single point with band energies, 6 runs (36 atoms, 12 k-points): from 16 s (bands at 4 k-points) to 2.1 min (bands at 320 k-points) on 16 vCPUs (AMD EPYC), summing to 7.0 min.", "BoltzTraP2, band interpolation and Boltzmann transport (36 atoms, 15 bands, 369 irreducible k-points): 8 s on 4 vCPUs (AMD EPYC).", "Together these used 1.9 vCPU-hours."]}}